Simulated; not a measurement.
{"film": "amorphous Ga–Zn oxide (Ga:Zn = 1:1)", "defect": "an oxygen vacancy", "method": "Plane-wave PAW DFT in VASP 6.6.1, with the potentials In_d, Ga_d_GW, Zn, O and H, at 450 eV, in a periodic amorphous cell of about 72 metal atoms, made self-consistent at the one k-point (¼, ¼, ¼). Each run begins with a rough one in PBEsol, which in a charged cell gives a BRMIX warning, as it starts from neutral atoms. Every run is a single point at a structure that r²SCAN relaxed in our DFT code, in a cell that a learned potential had quenched. A defect's structure is a minimum from a search about one site. It needn't be the lowest there, nor its charge the stable one. The cell has one defect for about 100 O, and a uniform background cancels any charge. Its O are matched to the perfect film's by the least movement, which also names any vacant site, and a distance from the defect is from the nearest of that site and its H. r²SCAN and LAK are meta-GGAs, and HSE06 is a screened hybrid. A shift is a core electron's binding energy, as XPS sees it, less its element's mean in the perfect cell. An initial-state shift has no hole, and is that of the depth of r²SCAN's 1s level, for the metals too. A shift with the hole comes from the cost in total energy of taking an electron from one atom's O 1s, In 3d, Ga 2p or Zn 2p shell and out of the cell, while the valence electrons relax, without spin, and the atoms and the other core electrons are held. That cost less the 1s level's depth is set against its mean over eight O, or two atoms of that metal, drawn at random from the perfect cell, and the difference is added to the initial-state shift. A defect's cell is aligned with the perfect one on the levels of the half of the atoms that lie furthest from the defect. The atoms described are any hydroxyl's O, the nearest metal to any H on metal and, where electrons are trapped, the nearby metal or pair of metals whose spheres gain most s electrons in r²SCAN. Beside an H, those must also match the metals that hold the electrons in our DFT code. If that leaves no O or no metal, the most changed one is added, which is that within 4 Å whose 1s level the defect moves most, up or down. In, Ga and Zn count as bonded to O within 2.65, 2.35 and 2.5 Å, and to H within 2.45, 2.2 and 2.25, and H to O within 1.3.", "film's_making": "The film is modelled by 8 cubic, periodic and stoichiometric cells of 162 atoms, with no surface and no hydrogen of their own. A learned potential cooled each from a melt, at 10 K/ps from 1,900 to 700 K, at no pressure. r²SCAN relaxed the cells to zero pressure, though a cube keeps a shear stress of about 1 GPa, and aged them: it put a vacancy (neutral, and +2) or a proton at each O, or a hydride beside each metal atom, relaxed, undid that and relaxed again, and kept any form that was over 0.04 eV lower with no O–O or metal–metal bond. A wider search can still find lower ones. A sputtered or ALD film isn't made so, and its structure may differ.", "known_errors": "An initial-state shift can have the wrong sign beside a defect: in our first 450 or so defects, r²SCAN's hole added 0.4 to 1.0 eV at a hydroxyl, and took 0.3 to 1.0 eV from a metal with trapped electrons, 0.2 ± 0.1 from a hydride's metal and 0.1 ± 0.2 from an O beside a vacancy. Beside a charged defect that was alone, with no free carriers, the shifts would be roughly 0.2 eV higher for each positive charge and lower for each negative one, which can be 100% of them, and that isn't added. The few drawn atoms leave the zero of the shifts with a hole unsure by about 0.04 eV, or 8% of a shift of 0.5 eV. In five defects' cells, a cutoff of 600 eV or four k-points moved r²SCAN's shifts by at most 0.01 eV, or 2% of their mean size. Between gases, such shifts were within about 5% of those of PySCF with all electrons, though each metal had only two or three gases. No larger cell was tried, and no second code has repeated a film.", "lab_check": "Against hydroxyls' measured O 1s shifts in eight crystalline hydroxides and oxyhydroxides, r²SCAN's were 14% (0.16 eV) off on average, mostly too small, which passes our bar of 25%. LAK's and HSE06's were 12% off. In amorphous InGaZnO₄, ZnGa₂O₄ and ZnAl₂O₄, seven separations of O 1s from a metal's line, less the same in that metal's own oxide, were 92% (0.23 eV) off in r²SCAN, which misses that bar, though the sources themselves scatter by 0.1 to 0.3 eV. The shifts of metal–metal bonds in GaSe and InSe had the right sign and were 33% too small, but are too few for a test. No shift at a vacancy or a hydride was checked.", "series": "XPS shifts: oxygen vacancies in amorphous Ga–Zn oxide (Ga:Zn = 1:1)", "cell": {"name": "cell 1, site 138", "atoms_with_no_defect": "Ga36 Zn36 O90", "side_Å": 12.61, "film's_density_g/cm³": 5.17}, "charge": "0", "metals_about_the_vacant_site_in_the_perfect_film": "Ga2Zn2", "atoms_within_4_Å_of_the_defect_or_described_below,_by_their_numbers_in_this_cell,_xyz_in_Å": "the vacant site: 0.00 0.00 0.00; Zn 63: -0.95 -0.83 -1.21; Ga 23: 0.47 1.31 -1.10; Ga 13: -1.48 0.53 0.96; O 123: 1.87 1.76 0.06; Zn 65: 0.53 -1.26 2.26; O 117: -2.73 0.06 -0.26; O 136: -1.24 -0.54 2.46; O 74: -1.30 -2.61 -0.51; Zn 39: 2.97 0.16 0.71; O 100: -1.42 2.22 1.59; O 87: -0.71 2.63 -1.52; O 99: 2.09 -0.17 2.49; O 126: 1.06 1.07 -2.90; O 114: -1.23 -0.56 -3.20; O 135: 1.04 -2.96 1.55; O 98: 3.40 -0.47 -1.28; Zn 70: -1.73 3.38 -0.06", "atoms": [{"line": "O 1s of atom 136", "is": "the most changed O within 4 Å", "neighbours_(and_how_many_O_each_metal_has)": "Ga at 1.85 Å (3 O), Ga at 1.88 Å (4 O), Zn at 1.92 Å (3 O)", "from_the_defect_Å": 2.8, "in_the_perfect_film": "Ga at 1.84 Å (4 O), Ga at 1.85 Å (4 O), Zn at 1.98 Å (4 O)", "moved_from_there_Å": 0.04, "initial-state_shift_in_r²SCAN_eV": 0.73, "of_which_the_change_from_the_perfect_film_eV": 0.35, "shift_with_the_hole_eV": {"r²SCAN": 0.71, "LAK": 0.72, "HSE06": 0.76}}, {"line": "Ga 2p of atom 23", "is": "a metal with a share of the trapped electrons", "neighbours": "O at 1.82, 1.88 and 1.91 Å; nearest metal Zn at 2.57 Å", "from_the_defect_Å": 1.77, "in_the_perfect_film": "O at 1.81, 1.83, 1.87 and 1.92 Å; nearest metal Zn at 3.03 Å", "moved_from_there_Å": 0.23, "s_electrons_gained_in_r²SCAN": 0.06, "initial-state_shift_in_r²SCAN_eV": 0.06, "of_which_the_change_from_the_perfect_film_eV": 0.04, "shift_with_the_hole_eV": {"r²SCAN": -0.46, "LAK": -0.47, "HSE06": -0.48}}, {"line": "Zn 2p of atom 63", "is": "a metal with a share of the trapped electrons", "neighbours": "O at 1.94, 2.03 and 2.20 Å; nearest metal Ga at 2.57 Å", "from_the_defect_Å": 1.75, "in_the_perfect_film": "O at 1.92, 1.96, 2.00 and 2.16 Å; nearest metal Ga at 2.84 Å", "moved_from_there_Å": 0.25, "s_electrons_gained_in_r²SCAN": 0.06, "initial-state_shift_in_r²SCAN_eV": 1.04, "of_which_the_change_from_the_perfect_film_eV": 0.75, "shift_with_the_hole_eV": {"r²SCAN": 0.4, "LAK": 0.4, "HSE06": 0.38}}], "other_atoms_within_4_Å": {"columns": "the atom (and its neighbours), its distance from the defect in Å, its initial-state shift in r²SCAN, and the change in that from the perfect film, in eV", "rows": ["Ga 13 (3 O, was 4 O) 1.84 0.49 0.46", "O 123 (Ga2Zn) 2.57 -0.02 0.04", "Zn 65 (3 O, was 4 O) 2.64 0.99 0.60", "O 117 (Ga2Zn) 2.74 -0.19 0.03", "O 74 (GaZn2) 2.96 -0.13 0.09", "Zn 39 (5 O) 3.05 0.07 0.12", "O 100 (Ga2Zn) 3.08 0.10 0.05", "O 87 (GaZn2) 3.12 -0.62 -0.26", "O 99 (Zn4) 3.26 0.31 0.19", "O 126 (Ga2Zn) 3.27 -0.03 -0.11", "O 114 (Ga2Zn) 3.47 0.28 -0.11", "O 135 (GaZn3) 3.50 0.48 0.11", "O 98 (Ga2Zn2) 3.67 0.12 0.01", "Zn 70 (4 O) 3.80 -0.82 -0.08"]}, "initial-state_shifts_in_r²SCAN_of_the_cell's_89_O": {"mean_change_from_the_perfect_film_of_the_11_within_4_Å_eV": 0.04, "greatest_eV": {"here": 0.81, "at_the_same_sites_in_the_perfect_film": 0.8}, "number_over_+0.8_eV": {"here": 1, "at_the_same_sites_in_the_perfect_film": 1}}, "mean_seconds_for_one_hole_on_16_vCPUs,_with_the_last_two_starting_from_r²SCAN's_orbitals": {"the start in PBEsol": 230, "r²SCAN": 298, "LAK": 324, "HSE06": 2607}, "run_times": ["r²SCAN ground state, with core levels and field gradients, in VASP, 2 runs (161 to 162 atoms): 424 to 800 s each on 16 vCPUs (AMD EPYC).", "single points with a core hole in r²SCAN, then LAK, then HSE06, in VASP, 3 runs (161 atoms): 2,988 to 4,124 s each on 16 vCPUs (AMD EPYC, Intel Xeon).", "LAK ground state, with core levels and field gradients, in VASP (161 atoms): 668 s on 16 vCPUs (AMD EPYC).", "HSE06 ground state, with core levels and field gradients, in VASP (161 atoms): 3,250 s on 16 vCPUs (AMD EPYC)."]}